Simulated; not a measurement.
{"formula": "Y4GePS2", "space_group": "P2/m", "property": "Bader charges", "method": {"name": "r²SCAN, with Bader's analysis of the density", "program": "our DFT code", "known_error": "In our tests on over 100 crystals, our DFT code's and VASP's mean charges of an element differed by 0.01 e in the median, and by about 0.3 e at most, in perchlorates, where our DFT code's match a calculation with all the electrons."}, "notes": ["A Bader charge is not an oxidation state: in a salt it's usually smaller, and in an alloy it also counts how the atoms share the space.", "Our own script averages the atoms' charges, and gives any maximum of the density on a bond between two like atoms of a non-metal or metalloid to those atoms.", "Electrons between the atoms, as in an electride, count as an atom's unless the density has a maximum there."], "values": {"mean_charges_e": {"Y": 1.8, "Ge": -2.07, "P": -1.98, "S": -1.56}, "mean_basin_volumes_Å3": {"Y": 15.5, "Ge": 32.6, "P": 30.7, "S": 28.8}}, "structure": {"cell": {"a": 6.941, "b": 4.019, "c": 6.955, "beta": 109.54}, "sites": [["Y", "2m", 0.2421, 0, 0.7466], ["Y", "2n", 0.2447, 0.5, 0.2494], ["Ge", "1a", 0, 0, 0], ["P", "1f", 0, 0.5, 0.5], ["S", "1e", 0.5, 0.5, 0], ["S", "1g", 0.5, 0, 0.5]], "relaxed_in": "r²SCAN", "starting_structure": "a calculated one from the Alexandria database"}, "ground_state": {"method": "r²SCAN", "program": "our DFT code", "energy_above_hull_meV_per_atom": 12, "magnetic_order": "none"}, "run_times": {"this_property": ["Our DFT code, r²SCAN single point with Bader charges (8 atoms, 432 k-points): 7 s on 16 vCPUs (AMD EPYC)."]}}